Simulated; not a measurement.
{"film": "amorphous In–Ga–Zn oxide (In:Ga:Zn = 1:1:2)", "defect": "one F in place of an O", "series": "F atoms in place of O in amorphous In–Ga–Zn oxide (In:Ga:Zn = 1:1:2), from site to site", "method": "Plane-wave PAW DFT in our DFT code, at the one k-point (¼, ¼, ¼) and at the film's own fixed lattice. r²SCAN found the structures, with the middle of a smooth cutoff at 330 eV in the searches and then at 540 eV. HSE06, DD-PBE0 and HISS are single points at those structures, at 510 eV. DD-PBE0 has 1/ε∞ = 0.28 of exact exchange, by the film's calculated ε∞, and HISS is a double range-separated hybrid. An even number of electrons was relaxed without spin, and then tested for a lower magnetic state in r²SCAN, but not in the hybrids. \"HSE06, relaxed\" is no single point, but has each structure converged again in HSE06. At each charge DFT relaxed starting structures about the site. Where a first round of those gave a form of the wanted sort, with an even number of electrons, a learned potential proposed more. The lowest form of that sort was taken, which needn't be the lowest in the cell. Where hops were searched, it then settled, step by step, into any lower minimum that it reaches with its charge kept, either over less than 0.2 eV or, if that minimum is no hop away, by a way no higher than its lowest hop. The film wasn't annealed about it. At +1 it's the ion F⁻ at the chosen O's site, or within 2.5 Å of it. At −1, r²SCAN searched for a form that traps two further electrons on metals, of which one lies within 4.2 Å of that site or of the ion. Where there is none, or the level (+1/−1) lies over the conduction edge, it's a shallow donor as far as this search shows, and any such trap is at most metastable. Its starts had the ion at or beside its site, so that form and level are for an ion that has had no time to diffuse away. Parting into a neutral vacancy and a distant ion is often lower, and is estimated apart, where both were calculated. That adds the vacancy's formation energy to that of the added ion that is its cell's lowest in r²SCAN, with no interaction or barrier. Charge 0 wasn't searched, since all three traps of one electron that we tested gave it to the band in a larger cell. A formation energy has the Fermi level at the same method's conduction edge, counts F from ½F₂ and O from ½O₂ at rest, and has Kumagai and Oba's correction for a charge's images. A level (q/q′) is the Fermi level at which those charges' lowest forms tie. Unless they say otherwise, levels are counted from the same method's conduction edge in the perfect cell, with its atoms at rest, so a positive one is in the band. The valence edge is that cell's highest filled level, and a level under it means that the holes would rather be in the band. Two charges' forms may lie at different places, and what is calculated from both then includes the energy of that move. The edges are from a 2×2×2 mesh through Γ. Electrons that spread over more than a quarter of the atoms are the band's, and give no value. Atoms' charges and spins, lengths and harmonic wavenumbers are r²SCAN's, the last with all but the defect's own atoms held. A free energy adds the ideal gases, those atoms' modes and an O₂'s spin states, less the chosen O's three modes for each O of the film that those atoms include or replace, and no other change in the film's vibrations or edges. To see whether the glass itself had relaxed, each of r²SCAN's forms was undone and relaxed, which can miss a gain. A form one hop away wasn't, and may include one. It's the end of a hop that was recorded, and others may end lower. In, Ga and Zn count as bonded to O, F or N within 2.65, 2.35 and 2.5 Å, and to Cl within 0.35 more. Two anions are bonded within 2.1 Å, or 2.3 with Cl. A metal's count of O leaves out an added O₂. Its bond to O is broken or made if it passes that length by 0.15 Å on both sides. Coordinates are in Å from the middle of the defect's anions, or from the O that has most of a lone hole, as are a form's distances to the chosen site and to other forms. The film's change leaves out any atom that is added or taken out, with its bonds.", "film's_making": "The film is modelled by 8 cubic, periodic and stoichiometric cells of 162 atoms, with no surface and no hydrogen of their own. A learned potential cooled each from a melt, at 30 K/ps from 1,900 to 700 K, at no pressure. Most compositions were cooled more slowly, but those like this one then tend to crystallise. r²SCAN relaxed the cells to zero pressure, though a cube keeps a shear stress of about 1 GPa, and aged them: it put a vacancy (neutral, and +2) or a proton at each O, or a hydride beside each metal atom, relaxed, undid that and relaxed again, and kept any form that was over 0.04 eV lower with no O–O or metal–metal bond. A wider search can still find lower ones. A sputtered or ALD film isn't made so, and its structure may differ.", "known_errors": "At 30 sites of ten such defects in three compositions, r²SCAN's search was repeated with up to twice the starts and other random shakes. Of their 55 forms, 51 kept their energy within 0.05 eV. The other four differed by 0.3 to 0.5 eV (20 to 35% of r²SCAN's mean gap), two each way, so a search can miss a lower form. The two that fell were among the five traps beside F or Cl, so the level (+1/−1) may well be too high, there by 0.15 eV. In cells four times as large, relaxed again in r²SCAN at the lower cutoff and with no new search, 55 formation energies moved by 0.13 eV, and 39 levels by 0.12 (root mean squares; both about 9% of that gap). Those of charged added O, of two holes and of two trapped electrons moved by up to 0.5. At the same structures, 16 r²SCAN levels differed in VASP by 0.04 eV, and 47 formation energies by 0.08 (root mean squares; 3 and 6% of that gap). From each method's conduction edge, 27 two-electron levels of added O, and of N, F or Cl in an O's place, lay on average 0.60 eV higher in r²SCAN than in the RPA with G₀W₀'s edge, and 0.42 higher in HSE06 (20 and 14% of G₀W₀'s gap). DD-PBE0's and HISS's differed from the RPA's by 2 and 4% of it (root mean squares).", "lab_check": "No energy or level of this defect in an amorphous film was compared with a measurement, so those and their trends with composition are unchecked. In crystals, the enthalpies of making ZnF₂ and GaF₃ from their metals' oxides and F₂, with O₂ given off, were compared with measured ones, at 298 K and with r²SCAN's harmonic modes. HSE06's were 2.5% off (0.05 eV for each F; a root mean square), within our bar of 0.2 eV, r²SCAN's and DD-PBE0's 3%, and HISS's 6%. In crystalline In₂O₃ and ZnO, r²SCAN's search found no form that traps further electrons. That agrees with measured films of In₂O₃ and (Mg,Zn)O, in which F is a shallow donor, though most of their F gives no carrier. HSE06's gap of amorphous InGaZnO₄ is 21% under measured ones, and DD-PBE0's and HISS's are 8 to 9% over.", "cell": {"atoms": "In18 Ga18 Zn36 O90", "side_Å": 12.81, "film's_density_g/cm³": 5.67}, "site": "cell 1, site 132 (Ga2Zn), an O that was chosen at random, apart from its cell's others", "that_O_in_the_perfect_film": {"its_metals_(and_how_many_O_each_has)": "Ga at 1.79 Å (4 O), Ga at 1.85 Å (5 O), Zn at 1.94 Å (4 O)", "Bader_charge_e": -1.33, "electron's_potential_energy_over_the_mean_at_O_eV": -0.1, "atoms_within_3.5_Å_of_it_xyz": "O 0.00 0.00 0.00; Ga 0.20 1.73 -0.44; Ga 1.28 -1.32 -0.20; Zn -1.74 -0.74 0.47; O -0.05 -2.65 -0.21; O -1.60 0.01 2.28; O 1.62 -1.49 1.71; O 1.84 1.85 -1.32; O 1.43 -1.45 -2.20; O 0.15 2.84 0.99; O -2.92 0.42 -0.68; In 0.48 -0.37 2.99; O 3.06 -0.52 -0.35; O -0.93 2.48 -1.72; Zn -2.38 -0.08 -2.37; Zn 2.59 0.18 -2.16"}, "cell's_gap_eV": {"r²SCAN": 1.35, "HSE06": 2.51, "DD-PBE0": 3.5, "HISS": 3.42, "HSE06, relaxed": 2.56}, "calculated_static_permittivity_in_the_correction": 11.5, "charges": [{"charge": "+1", "starting_structures": "34", "it_is": "a fluoride ion", "its_anions": [{"atom": "F", "its_metals_(and_how_many_O_each_has)": "Ga at 1.93 Å (4 O), In at 2.19 Å (5 O)", "Bader_charge_e": -0.8}], "from_the_chosen_site_Å": 2.26, "film's_change": {"furthest_move": "O by 2.76 Å", "move_over_0.5_Å": "1 O and 3 Zn", "bonds_broken": "1 In–O and 3 Zn–O", "bonds_made": "2 Ga–O and 4 Zn–O"}, "atoms_within_3.5_Å_xyz": "F 0.00 0.00 0.00; Ga -1.05 0.60 -1.50; In -0.76 -1.30 1.60; O -1.62 2.03 -0.52; O -0.02 -2.70 0.24; O -1.36 0.55 2.34; O -1.67 -1.08 -1.93; O 0.41 0.78 -2.66; O 1.49 -1.64 -1.73; Ga -0.28 -2.43 -1.66; O 1.88 2.49 -0.51; O -2.98 -1.02 0.74; Zn 0.02 3.20 -0.52; Zn 2.13 1.39 -2.01; In -2.87 1.25 1.01; O 0.89 -0.89 3.13; Zn 2.57 1.90 1.21", "its_own_atoms'_wavenumbers_cm⁻¹": [412, 266, 235], "formation_energy_eV": {"r²SCAN": -0.79, "HSE06": -0.54, "DD-PBE0": -0.14, "HISS": -0.16, "HSE06, relaxed": -0.49}, "of_which_the_images'_correction_in_r²SCAN_eV": 0.12, "to_add_for_a_free_energy_eV": {"against": "1 bar of F₂ and 0.2 bar of O₂", "100 °C": -0.06}}, {"charge": "−1", "starting_structures": "41, of which 24 shared their charge with a band, or had no bond to hold it", "it_is": "a fluoride ion, with two electrons trapped near it", "its_anions": [{"atom": "F", "its_metals_(and_how_many_O_each_has)": "Ga at 1.94 Å (4 O), Ga at 2.10 Å (2 O), Zn at 2.16 Å (4 O)", "Bader_charge_e": -0.8}], "trapped_electrons": {"of_the_highest_filled_level": "Ga with 2 O has 31% (and gains 0.86 e), In with 5 O has 8% (and gains 0.20 e)", "closest_of_those_metals": "Ga–In at 2.82 Å, against 4.03 in the perfect film"}, "from_the_chosen_site_Å": 0.35, "film's_change": {"furthest_move": "Ga by 1.68 Å", "move_over_0.5_Å": "1 Ga, 2 Zn, 1 O and 1 In", "bonds_broken": "1 Ga–O", "bonds_made": "2 Zn–O"}, "atoms_within_3.5_Å_xyz": "F 0.00 0.00 0.00; Ga 1.14 -1.57 0.01; Ga 1.27 1.33 1.02; Zn -1.82 -0.94 0.69; O -0.50 -2.54 0.04; O 1.81 1.71 -0.78; O 1.33 -1.57 -1.90; O -1.61 -0.07 2.43; O 1.30 -1.86 1.88; O 0.00 2.73 1.14; O 2.90 -0.74 0.03; O -2.97 0.28 -0.36; Zn -2.17 0.34 -2.12; Zn 2.58 0.12 -1.72; In 0.63 -0.32 3.21; O -1.52 2.27 -1.90", "its_own_atoms'_wavenumbers_cm⁻¹": [387, 315, 219], "trapped_electrons'_Kohn–Sham_level_from_the_conduction_edge_eV": {"r²SCAN": -0.16, "HSE06": -0.71, "DD-PBE0": -1.58, "HISS": -1.19, "HSE06, relaxed": -0.85}, "formation_energy_eV": {"r²SCAN": 1.1, "HSE06": 1.04, "DD-PBE0": 0.68, "HISS": 1.09, "HSE06, relaxed": 1.01}, "of_which_the_images'_correction_in_r²SCAN_eV": 0.1, "to_add_for_a_free_energy_eV": {"against": "1 bar of F₂ and 0.2 bar of O₂", "100 °C": -0.06}}], "between_the_charges'_forms_in_r²SCAN_Å": {"+1 and −1": 2.3}, "levels_from_the_conduction_edge_eV": {"(+1/−1)": {"r²SCAN": 0.94, "HSE06": 0.79, "DD-PBE0": 0.41, "HISS": 0.63, "HSE06, relaxed": 0.75}}, "stablest_of_these_charges_at_the_conduction_edge,_before_any_hop": {"r²SCAN": "+1", "HSE06": "+1", "DD-PBE0": "+1", "HISS": "+1", "HSE06, relaxed": "+1"}, "those_methods_agree_on_it": true, "formation_energy_of_this_site's_bare_vacancy,_before_any_settling_elsewhere,_by_charge_eV": {"+2": {"r²SCAN": 3.03, "HSE06": 3.35, "DD-PBE0": 4.29, "HISS": 4.65}, "0": {"r²SCAN": 3.34, "HSE06": 3.24, "DD-PBE0": 3.34, "HISS": 3.87, "HSE06, relaxed": 3.23}}, "if_it_parts_into_that_vacancy_and_a_distant_ion": {"added_ions_compared_in_this_cell": 2, "formation_energy_of_the_lowest_at_−1_eV": {"r²SCAN": -3.47, "HSE06": -3.44, "DD-PBE0": -3.89, "HISS": -3.99, "HSE06, relaxed": -3.47}, "its_sum_with_the_neutral_vacancy's_eV": {"r²SCAN": -0.13, "HSE06": -0.2, "DD-PBE0": -0.55, "HISS": -0.11, "HSE06, relaxed": -0.24}, "that_sum_over_the_searched_form_at_−1_eV": {"r²SCAN": -1.22, "HSE06": -1.24, "DD-PBE0": -1.23, "HISS": -1.21, "HSE06, relaxed": -1.25}, "level_(+1/−1)_with_that_sum,_from_the_conduction_edge_eV": {"r²SCAN": 0.33, "HSE06": 0.17, "DD-PBE0": -0.21, "HISS": 0.02, "HSE06, relaxed": 0.13}}, "notes": ["At charge +1, this is the form into which it settled while its hops were searched, 0.04 eV under the first search's lowest in r²SCAN. ", "At charge +1, it settled outside the places or the bonding that were searched, and the values are for where it went.", "At charge −1, in r²SCAN, the highest filled level lies over the conduction edge or within 0.3 eV of it, so in a larger cell the band may take its electrons.", "In r²SCAN, HSE06, DD-PBE0, HISS and relaxed HSE06 it's a shallow donor here, unless the ion can leave its site behind, and this form at −1 is at most metastable."], "note_on_the_runs": "A run of rough relaxations has up to four, with the time of all and the steps of the longest.", "run_times": ["rough r²SCAN relaxations of a search, in our DFT code, 45 runs (162 atoms): 111 to 2,802 s each on 4 vCPUs (AMD EPYC, AMD EPYC 9755, Intel Xeon).", "relaxations with a learned potential, and not DFT (162 atoms): 7 s on one shared H100.", "r²SCAN relaxation and single point, in our DFT code, 5 runs (162 atoms): 136 to 847 s each on 8 vCPUs (AMD EPYC, Intel Xeon).", "single points in HSE06, DD-PBE0, HISS, with the search for lower states, in our DFT code, 3 runs (162 atoms): 39 to 54 s each on one H100.", "HSE06 relaxation and single point, in our DFT code, 3 runs (162 atoms): 22 to 27 s each on one H100.", "r²SCAN force constants by finite differences, in our DFT code, 4 runs (162 atoms): 236 to 498 s each on 8 vCPUs (AMD EPYC, Intel Xeon).", "the molecule F₂ in each method, with its modes, in our DFT code (2 atoms): 385 s on 8 vCPUs (Intel Xeon).", "the molecule O₂ in each method, in our DFT code (2 atoms): 54 s on one H200.", "rough r²SCAN relaxations of a search, in our DFT code (162 atoms): 8 s on one H200.", "r²SCAN relaxation and single point, in our DFT code (162 atoms): 14 s on one H200.", "single points in HSE06, DD-PBE0, HISS, with the search for lower states, in our DFT code (162 atoms): 40 s on one H200.", "HSE06 relaxation and single point, in our DFT code (162 atoms): 21 s on one H200.", "single points in r²SCAN, HSE06, DD-PBE0, HISS, with the search for lower states, in our DFT code (162 atoms): 114 s on one H200.", "single points in HSE06, with the search for lower states, in our DFT code (162 atoms): 39 s on one H200."]}